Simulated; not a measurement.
{"formula": "LiY(BH4)4", "space_group": "P-42m", "property": "refractive index and optical absorption", "method": {"name": "r²SCAN+rVV10 by independent particles, moved to HSE06's gap, without excitons, local fields, phonons or spin–orbit coupling", "program": "dft", "known_error": "In our tests on 54 crystals with direct gaps over 1.2 eV, it missed the refractive index measured below the gap by 3% on average, while Abbe numbers were about a quarter too high, and absorption near the edge was often only half the measured."}, "notes": ["Local fields would lower the index and the absorption most for light polarised perpendicular to its layers. In our tests on four layered semiconductors, that index less the one within the layers was 0.2 to 0.6 too high, so a large birefringence may be half the real one, and a small one many times too small or of the wrong sign.", "The onsets share the error of HSE06's gap. In our tests on 19 crystals other than halides to which it gave over 6 eV, HSE06 missed the measured gap, mostly an edge of absorption, by 0.65 eV on average, and was usually too narrow.", "Coordinates of k are in the reciprocal axes of the conventional cell.", "The remaining notes are on the crystal's structure and ground state.", "The gap in r²SCAN+rVV10 is typically 20 to 30% too narrow, by our tests."], "structure": {"cell": {"a": 6.128, "c": 5.538}, "sites": [["Li", "1a", 0, 0, 0], ["Y", "1d", 0.5, 0.5, 0], ["B", "4n", 0.2517, 0.2517, 0.2197], ["H", "4n", 0.131, 0.131, 0.3258], ["H", "4n", 0.2344, 0.2344, 0.9974], ["H", "8o", 0.2131, 0.4442, 0.2664]], "relaxed_in": "r²SCAN+rVV10", "starting_structure": "a calculated one from the Materials Project"}, "values": {"refractive_index_at_long_wavelengths": 1.61, "electronic_permittivity": 2.6, "refractive_index_at_589_nm": 1.63, "refractive_index_at_589_nm_by_polarisation": {"across c": 1.65, "along c": 1.61}, "birefringence_at_long_wavelengths": 0.04, "birefringence_at_589_nm": 0.043, "abbe_number": 43, "onset_of_direct_absorption_at_1_per_μm_eV": 7.25, "onset_above_band_gap_eV": 0.31, "onset_of_direct_absorption_at_10_per_μm_eV": 7.43, "direct_absorption_at_589_nm_per_μm": 0, "efficiency_of_an_ideal_solar_cell_0.5_μm_thick_by_direct_absorption_percent": 0.0}, "ground_state": {"method": "r²SCAN+rVV10", "program": "dft", "energy_above_hull_meV_per_atom": 15, "magnetic_order": "none"}, "notes_on_the_results": {"notes": ["Every transition is moved up by 0.92 eV, which makes the least direct gap 7.24 eV, as in HSE06. The band gap in HSE06 is 6.95 eV, and without phonons nothing is absorbed between the two.", "The transition across r²SCAN+rVV10's least direct gap, at a point near k = (0.27, 0.2, 0), is weak: its Kane energy 2|p|²/m is 0.16 eV, as a mean over polarisations (0.23 across c and 0.00 along c). The first transition at that point whose mean Kane energy is 1 eV or more lies 0.41 eV higher.", "Some polarisation reaches 1 per μm at 7.24 eV, and at 7.38 eV all of them do, a spread of 0.14 eV. By axis, it is first reached at 7.24 eV across c and 7.38 eV along c.", "Up to 14 eV, the mean ε₂, smoothed, has peaks of 6.5 at 8.2 eV and 4.6 at 10.9 eV.", "The remaining notes are on the crystal's structure and ground state.", "The crystal's relaxation began in space group P-42c with 44 atoms in the primitive cell, and ended within 0.03 Å of the higher symmetry of space group P-42m."]}, "run_times": {"this_property": ["HSE06 single point with band energies (22 atoms, 36 k-points, bands at 8 k-points): 15 s on 16 vCPUs (AMD EPYC).", "r²SCAN+rVV10 single point with independent-particle optics, 2 runs (22 atoms, 5×5×5 k-mesh): 17 s (1 k-point for the optics, 44 empty bands) and 2.0 min (61 empty bands) on 4 vCPUs (AMD EPYC).", "Together these used 13 vCPU-minutes."]}}